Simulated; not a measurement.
{"formula": "Sc3Au2In", "space_group": "P4/mmm", "property": "Mössbauer parameters", "of": {"nucleus": "197Au"}, "method": {"name": "r²SCAN", "program": "dft", "known_error": "Those of linear gold(I) were 11 to 38% too small, and those of square-planar gold(III) up to 1.9 mm/s off, most of all where the measured one is near zero."}, "notes": ["Spin–orbit coupling is left out, which can move the gradients at and beside Au and In. In our tests it moved some heavy elements' by next to nothing, and Bi's in Bi₂Se₃ by over half.", "The line was fitted to shifts from −1.47 to +2.45 mm/s, so one outside that range may be further off."], "caution": "The crystal's structure or ground state is in some doubt; see the notes after the results.", "values": {"sites": {"Au": {"isomer_shift_mm_per_s": null, "quadrupole_splitting_mm_per_s": 0.35, "Vzz_1e21_V_per_m2": 3.32, "asymmetry": 0, "Vzz_axis": "along c"}}}, "structure": {"cell": {"a": 3.405, "c": 10.555}, "sites": [["Sc", "1a", 0, 0, 0], ["Sc", "2g", 0, 0, 0.3161], ["Au", "2h", 0.5, 0.5, 0.1633], ["In", "1d", 0.5, 0.5, 0.5]], "relaxed_in": "r²SCAN", "starting_structure": "a calculated one from the Alexandria database"}, "ground_state": {"method": "r²SCAN", "program": "dft", "energy_above_hull_meV_per_atom": 17, "magnetic_order": "none"}, "notes_on_the_results": {"notes": ["The parameters are for atoms at rest. Velocities are for the γ ray of 77.3 keV. The splitting has the sign of eQVzz, for the ground level's tabulated quadrupole moment Q of +547 mb (Stone, IAEA, INDC(NDS)-0833, 2021).", "At Au the isomer shift comes out as +5.68 mm/s.", "At Au, a coarser mesh of k-points changes the quadrupole splitting by 0.04 mm/s.", "By Löwdin's projections in the DFT code, Au's d orbitals hold 9.59 electrons, and dxy + dx²−y² − (dxz + dyz)/2 − dz² is −0.01, with z along the axis of Vzz. These counts move charge from anions to cations, so they compare only between sites with like neighbours, and to about 0.03 electron. A positive imbalance makes Vzz more positive, but uneven p orbitals, which aren't counted, often outweigh it.", "The isomer shift is against a source in Pt, from the density at the nucleus by a straight line that is fitted to the measured shifts of 12 sites. It misses those by nearly a fifth of their range, so the shift isn't given as a value.", "The remaining notes are on the crystal's structure and ground state.", "Another structure of this formula, one built by analogy with a form of Sc₃Cd₂In, in space group P-3m1, lies 15 meV per atom below the crystal."]}, "run_times": {"this_property": ["r²SCAN single point with electric field gradients (6 atoms, 3,240 k-points): 78 s on 4 vCPUs (Intel Xeon).", "r²SCAN single point with electric field gradients on a coarser k-mesh as a check (6 atoms, 1,536 k-points): 22 s on 4 vCPUs (Intel Xeon).", "r²SCAN single point (6 atoms, 726 k-points): 13 s on 4 vCPUs (AMD EPYC).", "Together these used 7.5 vCPU-minutes."]}}